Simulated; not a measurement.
{"film": "amorphous La₂Si₂O₇", "guest": "Pb", "charge": "+2", "method": "Plane-wave PAW DFT in our DFT code, at Γ, in fixed periodic cells with one added atom of the guest. Many starts were proposed by a learned potential, and r²SCAN found every structure here, with a cutoff of 330 eV, coarse grids and a held total spin. Energies are single points at those structures, with a free spin and the program's search for lower electronic states, in r²SCAN, r²SCAN+rVV10 and PBEsol at 570 eV, and in HSE06 and DD-PBE0 at 510 eV. (The cutoffs are smooth, and the program's warnings quote their upper ends, 10% higher.) Another method may prefer another site, spin or path than r²SCAN's. DD-PBE0 is PBE0 with 1/ε∞ of exact exchange, here 0.31. A full shell with a wide gap was tested for a magnetic state only in r²SCAN. There is no spin–orbit coupling, and no thermal or zero-point term. A cell's highest filled and lowest empty Kohn–Sham levels are given where they lie at the guest, shifted for its images, which can put them outside the gap.", "cells": "The film is modelled by 6 periodic cells, with no surface, which were chosen from 8 for a low energy, a wide gap and few dangling bonds. First the learned potential PET-MAD-S 1.6 quenched them from the melt at a median rate of about 70 K/ps, with springs to keep hot anions from pairing. r²SCAN, in an earlier build of our DFT code, then aged each by keeping whichever of over 100 local disturbances lowered it, and r²SCAN+rVV10 relaxed it to zero stress. This record uses 2 of them.", "check_against_measurements": "This film and charge haven't been checked. In the method's main check, which it missed, singly charged ions' barriers in SiO₂ and As₂Se₃ were about a quarter too low. Six looser comparisons were from 56% too low to 31% too high, and four disputed or doubtful measurements were missed by factors of 2 to 9.", "known_errors": "Cells' barriers scatter by a median 21% of their mean. A missed chain leaves a barrier too high, and a missed site too low. Searched twice as hard from another seed, 11 barriers under 2.8 eV moved by a mean of 7% (37% at worst). Higher ones are usually too high: 11 moved by a mean of 12% (39% at worst), mostly downwards. The RPA, at r²SCAN's structures, differed from 113 full shells' barriers by a mean of 4%, and VASP's r²SCAN from 14 barriers by 1%. In cells four times as large, 9 barriers at charge +1 moved by a mean of 1.4%, and 3 other saddles weren't found again. Real films have rarer and deeper traps, and other defects, than a few small cells do.", "film_alone": {"atoms_in_a_cell": {"La": 20, "O": 70, "Si": 20}, "density_g_per_cm3": 4.71, "r²SCAN_permittivity_at_Γ_as_a_median_of_three_cells": {"static": 13.55, "optical": 3.24}, "gap_at_Γ_eV": {"r²SCAN": 4.78, "r²SCAN+rVV10": 4.72, "PBEsol": 4.19, "HSE06": 6.01, "DD-PBE0": 7.32}}, "definitions": "A cell's barrier is the highest top on the lowest chain of hops found that takes the guest from its lowest site to a site at least 10 Å away, and counts from the lowest site. The search, in r²SCAN, pulled the guest from the low sites in many directions, ran elastic bands between some of them, converged the saddles that mattered, and relaxed to both sides of each. The other methods were run only at the first site and r²SCAN's one or two highest tops, so they can miss their own highest. It's that atom's own barrier, with no field and no other defect. The charge is the whole cell's, and the barrier has no correction for its images. The film's strain energy is that of its atoms as they stand, with the guest taken away, over the untouched film. Its lasting change compares the last site with the first, each emptied and relaxed. Two of the film's atoms count as bonded up to 0.33 Å over their covalent radii's sum, unless both are Si, Ge, B or P and they share two or more N, O or C neighbours. A bond is listed as broken or made only if their distance also changes by over 0.5 Å, and a metal's contacts with metals, Si or Ge aren't listed.", "this_charge's_mean_energy_over_the_stablest_at_mid-gap_eV": {"r²SCAN": 0.0, "HSE06": 0.0}, "mean_barrier_eV": {"r²SCAN": 2.84, "r²SCAN+rVV10": 2.83, "PBEsol": 2.51, "HSE06": 2.86, "DD-PBE0": 2.89}, "methods_spread_percent_of_r²SCAN's": 13, "methods_agree_on_the_cells'_order": true, "rates": {"about": "log₁₀ of the rate a second of such a move, from each method's mean barrier, with an assumed prefactor of 10¹³ a second, no field, and the film and the charge unchanged. An error of 0.2 eV is 1.5 powers of ten at 400 °C.", "100 °C": {"r²SCAN": -25.4, "r²SCAN+rVV10": -25.2, "PBEsol": -20.9, "HSE06": -25.6, "DD-PBE0": -26.0, "r²SCAN's_slowest_and_fastest_cells": [-29.4, -21.2]}, "400 °C": {"r²SCAN": -8.3, "r²SCAN+rVV10": -8.2, "PBEsol": -5.8, "HSE06": -8.4, "DD-PBE0": -8.6, "r²SCAN's_slowest_and_fastest_cells": [-10.5, -5.9]}}, "by_cell": {"cell 1": {"search": "9 paths that a learned potential proposed, 345 pulls (2 of them drawing together atoms of the film that had lost a bond) and 8 bands met 173 sites and 56 converged saddles, in 17,826 force calls, of which the last 4,466 gained little or nothing. It had gone on from a lower site that was found after it first ended.", "barrier_eV": {"r²SCAN": 2.53, "r²SCAN+rVV10": 2.52, "PBEsol": 2.24, "HSE06": 2.54, "DD-PBE0": 2.53}, "r²SCAN": {"lowest_site": {"film's_bonds_changed": {"broken": {"La–O": 32}, "made": {"La–O": 32}}, "neighbours_Å": "O 2.27, O 2.34, O 2.42, O 2.46, La 3.62", "guest's_Bader_charge_e": 1.38, "cell's_moment_μB": 0, "film's_strain_energy_eV": 2.44, "atoms_within_3.6_Å_of_the_guest_xyz": "O -1.41 -0.16 1.77; O 1.44 1.05 1.52; O -0.85 2.26 0.12; O 1.53 -1.85 0.53; O -0.98 -2.66 0.15; Si 0.51 -3.13 0.56; Si -2.97 -0.32 1.33; O 1.36 -0.13 -3.05; O -3.34 0.35 -0.08; Si 3.08 0.90 1.37; La 1.64 3.03 -0.80; O 3.42 1.07 -0.20"}, "highest_top": {"distance_from_the_lowest_site_Å": 6.3, "film's_bonds_changed_since_then": {"broken": {"La–O": 6}, "made": {"La–O": 10}}, "neighbours_Å": "O 2.29, O 2.30, O 2.46, O 2.64, La 3.31", "guest's_Bader_charge_e": 1.36, "cell's_moment_μB": 0, "lowest_empty_level": {"over_the_film's_valence_edge_eV": 3.21, "share_on_the_guest": 0.38}, "film's_strain_energy_eV": 3.01, "atoms_within_3.6_Å_of_the_guest_xyz": "O 0.37 -1.06 -2.00; O 0.08 1.74 -1.51; O 2.14 -1.19 -0.18; O -2.63 0.15 -0.13; O -1.60 -1.07 2.03; O 1.66 -0.90 2.29; Si 1.98 -1.27 -1.80; O -0.96 2.77 0.70; Si -2.74 -0.06 1.49; Si -0.95 2.85 -0.93; La 0.60 1.17 3.04; La -1.86 0.15 -2.86; Si 2.80 -1.53 1.29; O -2.20 1.36 2.28"}, "hops": [{"top_eV": 1.98, "neighbours_at_the_top_Å": "O 2.17, O 2.24, O 2.47, O 2.64, La 3.35", "next_site_eV": 1.24, "neighbours_there_Å": "O 2.26, O 2.27, O 2.32, O 2.66, O 2.67, La 3.35", "guest_moves_Å": 4.0, "film's_largest_move_Å": 1.4, "lesser_sites_passed": 1}, {"top_eV": 1.9, "neighbours_at_the_top_Å": "O 2.25, O 2.36, O 2.41, O 2.65, La 3.28", "next_site_eV": 1.46, "neighbours_there_Å": "O 2.24, O 2.40, O 2.46, O 2.62", "guest_moves_Å": 1.6, "film's_largest_move_Å": 2.3, "lesser_sites_passed": 2}, {"top_eV": 2.14, "top_is": "the highest point of a pull or a band, as no saddle converged", "neighbours_at_the_top_Å": "O 2.35, O 2.39, O 2.49, O 2.56, O 2.66, La 3.15", "next_site_eV": 1.84, "neighbours_there_Å": "O 2.25, O 2.26, O 2.34, O 2.66, La 3.22", "guest_moves_Å": 2.5, "film's_largest_move_Å": 2.1, "lesser_sites_passed": 1}, {"top_eV": 2.53, "neighbours_at_the_top_Å": "O 2.29, O 2.30, O 2.46, O 2.64, La 3.31", "next_site_eV": 0.99, "neighbours_there_Å": "O 2.29, O 2.30, O 2.50, O 2.55, O 2.65, La 3.41", "guest_moves_Å": 1.7, "film's_largest_move_Å": 2.6}, {"top_eV": 2.34, "neighbours_at_the_top_Å": "O 2.28, O 2.39, O 2.43, O 2.50, O 2.69", "next_site_eV": 1.29, "neighbours_there_Å": "O 2.25, O 2.25, O 2.37, O 2.59, La 3.28", "guest_moves_Å": 3.0, "film's_largest_move_Å": 0.9}], "film's_bonds_changed_at_the_end": {"broken": {"La–O": 6}, "made": {"La–O": 8}}, "lasting_change_in_the_film_eV": -0.05}}, "cell 2": {"search": "4 paths that a learned potential proposed, 347 pulls (9 of them drawing together atoms of the film that had lost a bond) and 16 bands met 152 sites and 34 converged saddles, in 14,748 force calls, of which the last 7,698 gained little or nothing.", "barrier_eV": {"r²SCAN": 3.14, "r²SCAN+rVV10": 3.15, "PBEsol": 2.78, "HSE06": 3.17, "DD-PBE0": 3.26}, "r²SCAN": {"lowest_site": {"film's_bonds_changed": {"broken": {"La–O": 7, "Si–O": 1}, "made": {"La–O": 6, "Si–O": 1}}, "neighbours_Å": "O 2.25, O 2.27, O 2.28, La 3.62", "guest's_Bader_charge_e": 1.33, "cell's_moment_μB": 0, "film's_strain_energy_eV": 3.46, "atoms_within_3.6_Å_of_the_guest_xyz": "O -1.09 0.99 -1.70; O -1.27 1.48 1.15; O -1.31 -1.74 -0.66; O 1.39 1.51 -2.04; O 0.58 -1.59 2.41; Si -0.10 2.14 -2.22; O 1.92 -2.68 0.41; Si -0.59 2.31 2.38; O 1.04 1.99 2.52; O -2.07 -1.55 2.29; O -0.19 3.39 -1.05"}, "highest_top": {"distance_from_the_lowest_site_Å": 3.6, "film's_bonds_changed_since_then": {"broken": {"La–O": 8, "Si–O": 1}, "made": {"La–O": 5, "Si–O": 1}}, "neighbours_Å": "O 2.26, O 2.35, O 2.46, O 2.48, O 2.59, La 3.07, La 3.10", "guest's_Bader_charge_e": 1.36, "cell's_moment_μB": 0, "lowest_empty_level": {"over_the_film's_valence_edge_eV": 4.14, "share_on_the_guest": 0.27}, "film's_strain_energy_eV": 4.15, "atoms_within_3.6_Å_of_the_guest_xyz": "O -0.32 1.76 -1.38; O 2.34 0.08 0.16; O 0.17 -0.57 -2.38; O 1.13 -2.19 0.21; O -2.23 -1.32 -0.10; Si -0.22 1.00 -2.81; La 0.00 -1.77 2.51; Si 2.64 -1.56 0.11; La -2.80 0.90 0.98; O -1.72 -0.28 2.58; O -1.20 2.47 1.47; La 2.18 2.40 -1.10; O 1.40 2.59 1.94"}, "hops": [{"top_eV": 2.77, "neighbours_at_the_top_Å": "O 2.21, O 2.26, O 2.56, O 2.64", "next_site_eV": 1.7, "neighbours_there_Å": "O 2.16, O 2.49, O 2.58, O 2.58, O 2.60", "guest_moves_Å": 0.9, "film's_largest_move_Å": 1.3}, {"top_eV": 3.14, "neighbours_at_the_top_Å": "O 2.26, O 2.35, O 2.46, O 2.48, O 2.59, La 3.07, La 3.10", "next_site_eV": 1.73, "neighbours_there_Å": "O 2.28, O 2.34, O 2.44, O 2.55, O 2.68, La 3.25", "guest_moves_Å": 6.6, "film's_largest_move_Å": 0.6, "lesser_sites_passed": 4}, {"top_eV": 2.21, "neighbours_at_the_top_Å": "O 2.24, O 2.41, O 2.48, O 2.68", "next_site_eV": 1.27, "neighbours_there_Å": "O 2.33, O 2.40, O 2.46, O 2.49, O 2.55", "guest_moves_Å": 3.0, "film's_largest_move_Å": 0.7, "lesser_sites_passed": 1}, {"top_eV": 2.52, "top_is": "the highest point of a pull or a band, as no saddle converged", "neighbours_at_the_top_Å": "O 2.33, O 2.39, O 2.54, O 2.54, O 2.56, O 2.69", "next_site_eV": 0.7, "neighbours_there_Å": "O 2.34, O 2.41, O 2.41, O 2.57, O 2.70, La 3.26", "guest_moves_Å": 0.5, "film's_largest_move_Å": 1.9, "lesser_sites_passed": 1}, {"top_eV": 1.2, "neighbours_at_the_top_Å": "O 2.30, O 2.36, O 2.49, O 2.69, O 2.71", "next_site_eV": 0.56, "neighbours_there_Å": "O 2.20, O 2.33, O 2.39, O 2.52, O 2.55", "guest_moves_Å": 2.7, "film's_largest_move_Å": 1.1}, {"top_eV": 1.14, "neighbours_at_the_top_Å": "O 2.16, O 2.42, O 2.57, La 3.05", "next_site_eV": 0.28, "neighbours_there_Å": "O 2.54, O 2.56, O 2.66, O 2.66, O 2.69, O 2.70, O 2.72", "guest_moves_Å": 3.4, "film's_largest_move_Å": 1.2, "lesser_sites_passed": 2}], "film's_bonds_changed_at_the_end": {"broken": {"La–O": 9, "Si–O": 1}, "made": {"La–O": 9, "Si–O": 1}}, "lasting_change_in_the_film_eV": -1.03}}}, "run_times": ["further relaxations at one charge, in r²SCAN at the searches' cutoff, in our DFT code, 2 runs (111 atoms): 81 to 82 s each on one H100.", "a stretch of the search for hops, in r²SCAN at the searches' cutoff, in our DFT code, 6 runs (111 atoms): 360 to 1,339 s each on one H100.", "searches for saddles and their ends with a learned potential, and not DFT, 6 runs (111 atoms): 286 to 656 s each on one shared H100.", "saddles from proposed paths, in r²SCAN at the searches' cutoff, in our DFT code, 3 runs (111 atoms): 94 to 106 s each on one H100.", "relaxations of the film with the guest taken out, in r²SCAN at the searches' cutoff, in our DFT code, 3 runs (110 atoms): 348 to 702 s each on 4 vCPUs (AMD EPYC 9755).", "single points in r²SCAN, with the search for lower states, in our DFT code, 9 runs (110 to 111 atoms): 174 to 608 s each on 8 vCPUs (AMD EPYC 9755).", "single points in r²SCAN, then r²SCAN+rVV10, then PBEsol, with the search for lower states, in our DFT code, 5 runs (111 atoms): 134 to 175 s each on 8 vCPUs (AMD EPYC 9755).", "single points in HSE06, then DD-PBE0, with the search for lower states, in our DFT code, 5 runs (111 atoms): 17 to 37 s each on one H100.", "bands that could complete a lower chain, in r²SCAN at the searches' cutoff, in our DFT code (111 atoms): 45 s on one H100."]}